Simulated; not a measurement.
{"formula": "YI2Cl", "space_group": "C2/m", "property": "band gap", "method": {"name": "HSE06, without phonons or spin–orbit coupling, but for the values that name the coupling", "program": "dft", "known_error": "In our tests on 150 semiconductors to which it gave 1 to 4 eV, HSE06 missed the measured gap by 0.3 eV on average, and was up to about 1 eV too narrow in ionic ones."}, "notes": ["The change that spin–orbit coupling makes to the gap is from HSE06 made self-consistent with it.", "In our tests on 16 gaps under 4 eV, HSE06 with the coupling was 0.2 eV narrower than measured on average, and it can be 1 eV narrower in an ionic crystal.", "Coordinates of k are in the reciprocal axes of the conventional cell."], "values": {"band_gap_eV": 3.76, "gap_type": "indirect", "valence_top_at": "zone-boundary point k = (0, 1, 0)", "conduction_bottom_at": "zone-boundary point k = (0.5, 0.5, −0.5)", "least_direct_gap_eV": 3.88, "least_direct_gap_at": "zone-boundary point k = (0, 1, 0)", "band_gap_with_spin_orbit_eV": 3.6, "least_direct_gap_with_spin_orbit_eV": 3.72}, "structure": {"cell": {"a": 7.493, "b": 12.345, "c": 7.291, "beta": 108.68}, "sites": [["Y", "4g", 0, 0.1608, 0], ["I", "8j", 0.2491, 0.1687, 0.7462], ["Cl", "4i", 0.1931, 0, 0.2131]], "relaxed_in": "r²SCAN+rVV10", "starting_structure": "a calculated one from the Open Quantum Materials Database"}, "ground_state": {"method": "r²SCAN+rVV10", "program": "dft", "energy_above_hull_meV_per_atom": 26, "band_gap_eV": 3.14, "band_gap_with_spin_orbit_eV": 3.01, "magnetic_order": "none"}, "run_times": {"this_property": ["HSE06 single point with band energies, 2 runs (8 atoms): 10 s (3×3×3 k-mesh, bands at 5 k-points) and 11 s (18 k-points, bands at 2 k-points) on 16 vCPUs (AMD EPYC).", "HSE06+SOC single point with band energies (8 atoms, 18 k-points, bands at 2 k-points): 2.2 min on 16 vCPUs (Intel Xeon).", "Together these used 40 vCPU-minutes."]}}